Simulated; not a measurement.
{"formula": "TiV3N4", "space_group": "Pm-3m", "property": "band gap", "method": {"name": "HSE06, without phonons or spin–orbit coupling", "program": "dft", "known_error": "In our tests HSE06 left no gap in two magnets that are measured to have one of about 1 eV or more."}, "notes": ["The calculation keeps the crystal's symmetry, so it could miss a gap that needs orbitals or charges to order, or atoms to pair.", "The remaining notes are on the crystal's structure and ground state.", "r²SCAN can give a metal moments that are too large, or that the real one lacks, and can choose the wrong order."], "caution": "Some of these results are doubtful; see the notes after them.", "values": {"band_gap_eV": 0.0}, "structure": {"cell": {"a": 4.18}, "sites": [["Ti", "1a", 0, 0, 0], ["V", "3c", 0, 0.5, 0.5], ["N", "1b", 0.5, 0.5, 0.5], ["N", "3d", 0.5, 0, 0]], "relaxed_in": "r²SCAN", "starting_structure": "an ordered model of a disordered alloy, made by putting other elements into a structure from the Materials Project or the Crystallography Open Database and relaxing it with the learned potential PET-OMat"}, "ground_state": {"method": "r²SCAN", "program": "dft", "energy_above_hull_meV_per_atom": 70, "band_gap_eV": 0.0, "magnetic_order": "antiferromagnetic"}, "notes_on_the_results": {"notes": ["HSE06's state is the lower of two that were found with the d or f orbitals filled differently, by 26 meV per atom.", "The remaining notes are on the crystal's structure and ground state.", "In its magnetic order, a distortion strains the crystal by up to 0.5%, which is averaged out in the structure that is given."]}, "run_times": {"this_property": ["HSE06 single point with band energies, 2 runs (16 atoms, 5×5×5 k-mesh, bands at 7 k-points, spin-polarised): 4.3 to 9.5 min each on 16 vCPUs (AMD EPYC).", "PBEsol+U single point, 2 runs (16 atoms, 16 k-points, spin-polarised): 4 to 6 s each on 4 vCPUs (AMD EPYC).", "PBEsol+U search for the lowest filling of the orbitals (16 atoms, 16 k-points, spin-polarised, light settings): 21 s on 4 vCPUs (AMD EPYC).", "Together these used 3.7 vCPU-hours."]}}